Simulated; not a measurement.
{"formula": "C12H8N2O4Se", "space_group": "C2/c", "property": "refractive index and optical absorption", "method": {"name": "r²SCAN+rVV10 by independent particles, moved to HSE06's gap, without excitons, local fields, phonons or spin–orbit coupling", "program": "dft", "known_error": "In our tests on three crystals of molecules or rare-gas atoms the refractive index was 6 to 9% too high, partly because their relaxed cells are denser than the measured ones."}, "notes": ["Local fields, which are strong in a molecule or a molecular ion, would lower the index most along its bonds, and can halve the birefringence, though they hardly changed a carbonate's.", "The onsets rest on HSE06's gap, which is too narrow in such crystals, and leave out excitons, which lower a real edge and so take back much of that error, or reverse it. In our two tests, that gap lay 0.3 and 0.4 eV above the measured edge of absorption.", "Coordinates of k are in the reciprocal axes of the conventional cell."], "caution": "The crystal's structure or ground state is in some doubt; see the notes after the results.", "values": {"refractive_index_at_long_wavelengths": 2.03, "electronic_permittivity": 4.13, "refractive_index_at_589_nm": 2.32, "refractive_index_at_589_nm_by_polarisation": {"at 35° from a": 1.75, "along b": 2.29, "at 45° from c": 2.81}, "birefringence_at_long_wavelengths": 0.632, "birefringence_at_589_nm": 1.058, "abbe_number": null, "onset_of_direct_absorption_at_1_per_μm_eV": 2.43, "onset_above_band_gap_eV": 0.0, "onset_of_direct_absorption_at_10_per_μm_eV": 2.55, "direct_absorption_at_589_nm_per_μm": 0, "efficiency_of_an_ideal_solar_cell_0.5_μm_thick_by_direct_absorption_percent": 12.3}, "structure": {"cell": {"a": 7.058, "b": 14.089, "c": 11.348, "beta": 99.61}, "sites": [["C", "8f", 0.0881, 0.1538, 0.01], ["C", "8f", 0.1494, 0.1784, 0.1291], ["C", "8f", 0.1507, 0.0719, 0.9603], ["C", "8f", 0.1624, 0.4648, 0.8478], ["C", "8f", 0.2223, 0.4874, 0.968], ["C", "8f", 0.2272, 0.3821, 0.7992], ["H", "8f", 0.0991, 0.2432, 0.1646], ["H", "8f", 0.1016, 0.0559, 0.8669], ["H", "8f", 0.1698, 0.449, 0.5053], ["H", "8f", 0.1819, 0.3643, 0.7059], ["O", "8f", 0.0754, 0.2948, 0.525], ["O", "8f", 0.1339, 0.184, 0.6588], ["N", "8f", 0.0489, 0.2148, 0.5631], ["Se", "4e", 0, 0.4475, 0.25]], "relaxed_in": "r²SCAN+rVV10", "starting_structure": "a measured one from the Crystallography Open Database"}, "ground_state": {"method": "r²SCAN+rVV10", "program": "dft", "energy_above_hull_meV_per_atom": 483, "magnetic_order": "none"}, "notes_on_the_results": {"notes": ["Every transition is moved up by 0.71 eV, which makes the least direct gap 2.43 eV, as in HSE06. That is also its band gap.", "The transition across r²SCAN+rVV10's least direct gap, at the zone-boundary point k = (0, 1, 0), is weak: its Kane energy 2|p|²/m is 0.74 eV, as a mean over polarisations. The first transition at that point whose mean Kane energy is 1 eV or more lies 2.64 eV higher.", "Some polarisation reaches 1 per μm at 2.43 eV, and at 2.62 eV all of them do, a spread of 0.19 eV. The first polarisation lies at 35° from c and the last at 33° from a, 82° apart.", "Up to 9 eV, the mean ε₂, smoothed by 0.1 eV, has peaks of 7.4 at 2.8 eV, 2.0 at 4.5 eV, 3.3 at 5.4 eV and 3.1 at 6.7 eV.", "The mean index rises by 0.7626 from 656 to 486 nm, for an Abbe number of 1.7, which doesn't count, since the crystal absorbs at or near those wavelengths.", "Sunlight (AM1.5G) offers 7.1 mA/cm² above the band gap of 2.43 eV, of which a film 500 nm thick on a mirror, with no reflection at its front, absorbs 6.3. With only the radiative loss of a perfect absorber with that gap, a film's efficiency would be 12.3%.", "The remaining notes are on the crystal's structure and ground state.", "In our tests on crystals of molecules, so narrow a gap in r²SCAN+rVV10 was typically 25 to 40% narrower than HSE06's, which may itself be too narrow."]}, "run_times": {"this_property": ["HSE06 single point with band energies (54 atoms, 24 k-points, bands at 4 k-points): 35 s on 32 vCPUs (AMD EPYC).", "r²SCAN+rVV10 single point with independent-particle optics (54 atoms, 30 k-points, 239 bands, k·p interpolation between the k-points): 39 s on 16 vCPUs (AMD EPYC).", "r²SCAN+rVV10 single point with independent-particle optics (54 atoms, 30 k-points, 1 k-point for the optics, 71 empty bands): 38 s on 16 vCPUs (AMD EPYC).", "Together these used 39 vCPU-minutes."]}}